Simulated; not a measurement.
{"formula": "CaScZn17", "space_group": "R3m", "property": "orbital make-up of the electronic states", "method": {"name": "r²SCAN, with Löwdin's projections of the states", "program": "our DFT code", "known_error": "In our tests on 61 crystals, our DFT code and VASP agreed within 0.05 eV on a centre and 1 point on a share nine times in ten, but another choice of orbitals often changes a share by 10 to 60% of itself, and typically moves a centre by 0.1 eV, or by 0.3 for an early metal's d and 0.7 for a metal's p."}, "notes": ["Our DFT code projects the states on free atoms' orbitals, made orthogonal by Löwdin's method, and our own script averages over energy, so counts and shares are approximate.", "A shell's centre is the mean energy of the middle 80% of its filled states, over all its element's atoms, and its marks are the means around their 10% and 90% points. Its count includes its share of the bonds, so a formally empty shell has one too.", "In our tests against measurement (in arXiv:1505.05245 and arXiv:2007.11150), r²SCAN put the d states of Zn and Cd 1.6 to 3.2 eV too high.", "Energies are from the Fermi level, and states are counted down to −17 eV. A shell may have gaps between its marks, so its centre is a mean and needn't be a level. Weight in a distant band can pull a mark far out, and the centre too.", "Densities of states are of both spins, and are converged to about 5%, except beside narrow peaks and in dips. Those at the Fermi level are averaged over about 0.1 eV, so beside a steep edge they take in its tail.", "The empty d shell of Ca is projected on for the shares, and not for the counts.", "The d shells of Ca and Sc are wide enough to take in part of the neighbours' states, so their weight in the filled states and at the Fermi level can be too high."], "caution": "Some of these results are doubtful; see the notes after them.", "structure": {"cell": {"a": 8.826, "c": 12.944}, "sites": [["Ca", "3a", 0, 0, 0.0008], ["Sc", "3a", 0, 0, 0.3302], ["Zn", "3a", 0, 0, 0.5602], ["Zn", "3a", 0, 0, 0.7603], ["Zn", "9b", 0.1654, 0.8346, 0.1495], ["Zn", "9b", 0.168, 0.832, 0.4975], ["Zn", "9b", 0.1741, 0.8259, 0.8442], ["Zn", "18c", 0.0358, 0.3668, 0.3304]], "relaxed_in": "r²SCAN", "starting_structure": "a calculated one from the Alexandria database"}, "values": {"filled_shells": {"Sc 3d": {"electrons_per_atom": 2.4, "centre_eV": -1.53, "lower_mark_eV": -5.4, "upper_mark_eV": -0.3}, "Zn 3d": {"electrons_per_atom": 10.0, "centre_eV": -7.82, "lower_mark_eV": -8.6, "upper_mark_eV": -7.2}}, "states_at_the_fermi_level_per_eV_per_atom": 0.24, "mean_states_per_eV_per_atom_in_ranges_from_the_fermi_level": {"−1.5 to 0 eV": 0.31, "−0.3 to 0 eV": 0.27, "0 to 0.3 eV": 0.26, "0 to 1.5 eV": 0.24}, "shares_at_the_fermi_level_percent": {"Sc 3d": 18, "Ca 3d": 13, "Zn 3d": 2, "the rest": 67}, "states_at_the_fermi_level_per_eV_per_atom_of_its_element": {"Ca 3d": 0.58, "Sc 3d": 0.84, "Zn 3d": 0.006}}, "ground_state": {"method": "r²SCAN", "program": "our DFT code", "energy_above_hull_meV_per_atom": 19, "magnetic_order": "none"}, "notes_on_the_results": {"notes": ["Within 1.5 eV of the Fermi level the density of states, per eV and atom and averaged over about 0.1 eV, is highest (0.36) at −0.30 eV. Within 1.5 eV of the Fermi level it is lowest (0.17) at +0.80 eV.", "The rest of the states lies in shells that aren't named, such as most elements' outer s, or in no orbital, as between the atoms. At the Fermi level it is so large that the named shells are a poor description. Most metals' empty p shells aren't projected on, so their neighbours' counts and shares take in part of that weight."]}, "run_times": {"this_property": ["Our DFT code, r²SCAN single point with density of states, 2 runs (19 atoms, 6×6×6 k-mesh, 10×10×10 k-mesh for the density of states): 89 to 90 s each on 16 vCPUs (AMD EPYC).", "Of these, the runs added for the analysis of the shells (methods run: r²SCAN) used 24 vCPU-minutes.", "Of these, the runs added for the analysis of the Fermi level (methods run: r²SCAN) used 24 vCPU-minutes.", "A calculation may also rest on runs that weren't added for it."]}}